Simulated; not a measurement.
{"formula": "BaAg3Ga2", "space_group": "P6/mmm", "property": "relaxed structure and formation energy", "method": {"name": "r²SCAN", "program": "dft", "known_error": "On alloys and other crystals with few anions or none in our tests, it missed measured formation enthalpies by 0.05 eV per atom and volumes by 1.5% on average. Its competing phases and elements may have used any of our builds. Put on one zero, their energies agreed within 0.13 meV per atom in nine of ten, but about one magnetic run in fifty ended in another state."}, "notes": ["A learned potential took the relaxation's first steps, and DFT finished it. No distortion of lower symmetry was looked for, except any that an order of spins or orbitals brings, so the crystal may be unstable against one.", "The hull is built from a list of measured and predicted phases of these elements, in the same method. Most of those were relaxed by a learned potential and then loosely by DFT, which in a few left the potential's cell as it was.", "In our tests the cohesive energies of 22 transition metals missed by 0.4 eV per atom on average, and a compound carries its elements' errors in proportion.", "The states at the Fermi level are averaged over about 0.1 eV.", "The formation energy is relative to bcc Ba, fcc Ag and α-Ga."], "values": {"formation_energy_eV_per_atom": -0.207, "energy_above_hull_meV_per_atom": 89, "cohesive_energy_eV_per_atom": 2.93, "band_gap_eV": 0.0, "states_at_fermi_level_per_eV_per_atom": 0.63, "unenhanced_sommerfeld_coefficient_mJ_per_K2_per_mol_of_atoms": 1.49, "density_g_per_cm3": 7.53, "volume_Å3_per_atom": 22.08, "magnetic_order": "none", "dimensions_of_bonding": 3, "is_polar": false, "nearest_neighbours_Å": {"Ag–Ga": 2.75, "Ba–Ga": 3.45}, "neighbours": {"Ba": "6 Ga at 3.45 Å, 12 Ag at 3.68 Å and 2 Ba at 4.29 Å", "Ag": "4 Ga at 2.75 Å, 4 Ag at 2.99 Å and 4 Ba at 3.68 Å [icosahedron]", "Ga": "6 Ag at 2.75 Å, 3 Ba at 3.45 Å and 3 Ga at 3.45 Å"}, "lowest_mixture_of_other_formulas": [{"formula": "BaAgGa3", "space_group": "Cmcm", "share_of_atoms": 0.556, "formation_energy_eV_per_atom": -0.433, "structure_is_by_analogy": true}, {"formula": "BaAg5", "space_group": "P6/mmm", "share_of_atoms": 0.25, "formation_energy_eV_per_atom": -0.164, "structure_is_from": "the Materials Project"}, {"formula": "BaAg13", "space_group": "Fm-3c", "share_of_atoms": 0.194, "formation_energy_eV_per_atom": -0.075, "structure_is_by_analogy": true}], "energy_above_that_mixture_meV_per_atom": 89}, "structure": {"cell": {"a": 5.97, "c": 4.291}, "sites": [["Ba", "1a", 0, 0, 0], ["Ag", "3g", 0.5, 0, 0.5], ["Ga", "2c", "1/3", "2/3", 0]], "relaxed_in": "r²SCAN", "before_relaxation": {"source": "a calculated one from the Alexandria database", "space_group": "P6/mmm", "cell": {"a": 6.152, "c": 4.199}, "sites": [["Ba", "1a", 0, 0, 0], ["Ag", "3g", 0.5, 0, 0.5], ["Ga", "2c", "1/3", "2/3", 0]]}}, "notes_on_the_results": {"notes": ["Another structure of this formula, one from Alexandria in space group Cmcm, lies 64 meV per atom below the crystal. That structure has a formation energy of −0.271 eV per atom and 22.4 Å³ per atom, and is listed with 12 atoms in its primitive cell. On its own mesh of k-points, that structure's gap is zero in r²SCAN.", "No lower state came from starting with parallel spins."]}, "run_times": {"relaxation_and_ground_state": ["The learned potential PET-MAD, first guess at the structure, which DFT may not use (6 atoms): 9 s on 4 vCPUs (AMD EPYC).", "r²SCAN single point, 5 runs (6 atoms): from 5 s (288 k-points, light settings) to 8 s (288 k-points, spin-polarised, light settings) on 4 vCPUs, summing to 34 s.", "r²SCAN relaxation (6 atoms, 441 k-points, 5 steps): 14 s on 4 vCPUs (Intel Xeon).", "r²SCAN relaxation (6 atoms, 972 k-points, 5 steps): 10 s on 16 vCPUs (Intel Xeon).", "r²SCAN single point with band energies (6 atoms, 441 k-points, bands at 152 k-points): 10 s on 4 vCPUs (Intel Xeon).", "Together these used 7.1 vCPU-minutes."]}}